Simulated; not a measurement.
{"formula": "Cs3LiTi7O16", "space_group": "P1", "property": "refractive index and optical absorption", "method": {"name": "r²SCAN by independent particles, moved to HSE06's gap, without excitons, local fields, phonons or spin–orbit coupling", "program": "dft", "known_error": "In our tests on 54 crystals with direct gaps over 1.2 eV, it missed the refractive index measured below the gap by 3% on average, while Abbe numbers were about a quarter too high, and absorption near the edge was often only half the measured."}, "notes": ["The onsets share the error of HSE06's gap. In our tests on 35 oxides of early transition metals to which it gave over 4 eV, HSE06's gap was always wider than the measured one, mostly an edge of absorption, by 1.0 eV on average.", "Coordinates of k are in the reciprocal axes of the conventional cell.", "The remaining notes are on the crystal's structure and ground state.", "In a wide-gap oxide of Ti, V, Nb, Ta, Mo or W, the gap in r²SCAN is typically 0 to 15% below the measured edge of absorption, by our tests."], "caution": "The crystal's structure or ground state is in some doubt; see the notes after the results.", "values": {"refractive_index_at_long_wavelengths": 2.02, "electronic_permittivity": 4.06, "refractive_index_at_589_nm": 2.07, "refractive_index_at_589_nm_by_polarisation": {"perpendicular to the ab plane": 1.98, "at 57° from a": 2.05, "at 32° from b": 2.17}, "birefringence_at_long_wavelengths": 0.164, "birefringence_at_589_nm": 0.184, "abbe_number": 27, "onset_of_direct_absorption_at_1_per_μm_eV": 4.6, "onset_above_band_gap_eV": 0.04, "onset_of_direct_absorption_at_10_per_μm_eV": 4.95, "direct_absorption_at_589_nm_per_μm": 0, "efficiency_of_an_ideal_solar_cell_0.5_μm_thick_by_direct_absorption_percent": 0.0}, "structure": {"cell": {"a": 7.06, "b": 7.089, "c": 8.819, "alpha": 103.73, "beta": 89.93, "gamma": 114.7}, "sites": [["Cs", "1a", 0, 0, 0], ["Cs", "1a", 0.311, 0.6888, 1.0077], ["Cs", "1a", 0.6946, 0.318, 1.0157], ["Li", "1a", 0.0445, 0.6405, 0.3747], ["Ti", "1a", -0.0431, 0.3567, 0.6179], ["Ti", "1a", 0.2035, 0.0981, 0.6194], ["Ti", "1a", 0.285, 0.3971, 0.3735], ["Ti", "1a", 0.449, 0.8498, 0.6183], ["Ti", "1a", 0.5464, 0.145, 0.3906], ["Ti", "1a", 0.7107, 0.6037, 0.6191], ["Ti", "1a", 0.803, 0.8811, 0.3741], ["O", "1a", 0.0545, 0.1639, 0.4429], ["O", "1a", 0.1521, 0.4391, 0.2325], ["O", "1a", 0.0967, 0.272, 0.752], ["O", "1a", 0.2063, 0.5736, 0.5653], ["O", "1a", 0.3134, 0.9241, 0.4522], ["O", "1a", 0.3347, 1.0096, 0.7559], ["O", "1a", 0.3989, 0.2137, 0.2563], ["O", "1a", 0.4502, 0.3349, 0.5756], ["O", "1a", 0.5532, 0.6628, 0.4389], ["O", "1a", 0.6023, 0.7772, 0.7509], ["O", "1a", 0.6567, 0.9834, 0.2566], ["O", "1a", 0.6967, 0.0887, 0.5751], ["O", "1a", 0.7976, 0.4111, 0.4523], ["O", "1a", 0.8911, 0.7357, 0.233], ["O", "1a", 0.8667, 0.5418, 0.7556], ["O", "1a", 0.9388, 0.8413, 0.565]], "relaxed_in": "r²SCAN", "starting_structure": "a guess, made by putting other elements into another crystal's structure, and relaxing or resizing it with learned potentials"}, "ground_state": {"method": "r²SCAN", "program": "dft", "energy_above_hull_meV_per_atom": 0, "magnetic_order": "none"}, "notes_on_the_results": {"notes": ["Every transition is moved up by 1.22 eV, which makes the least direct gap 4.60 eV, as in HSE06. The band gap in HSE06 is 4.56 eV, and without phonons nothing is absorbed between the two.", "The transition across r²SCAN's least direct gap, at the zone-boundary point k = (0, 0, 0.5), is allowed: its Kane energy 2|p|²/m is 1.06 eV, as a mean over polarisations.", "Some polarisation reaches 1 per μm at 4.60 eV, and at 4.99 eV all of them do, a spread of 0.39 eV. The first polarisation lies at 57° from a and the last perpendicular to the ab plane, 90° apart.", "Up to 12 eV, the mean ε₂, smoothed by 0.1 eV, has peaks of 5.5 at 6.1 eV, 5.5 at 6.8 eV and 5.4 at 9.1 eV.", "The remaining notes are on the crystal's structure and ground state.", "The crystal's relaxation moved far from the starting structure."]}, "run_times": {"this_property": ["HSE06 single point with band energies (27 atoms, 18 k-points, bands at 9 k-points): 1.9 min on 16 vCPUs (Intel Xeon).", "r²SCAN single point with independent-particle optics (27 atoms, 48 k-points, 223 bands, k·p interpolation between the k-points): 2.1 min on 16 vCPUs (Intel Xeon).", "r²SCAN single point with independent-particle optics (27 atoms, 48 k-points, 1 k-point for the optics, 78 empty bands): 33 s on 16 vCPUs (Intel Xeon).", "Together these used 73 vCPU-minutes."]}}